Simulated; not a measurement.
{"formula": "Pd5PtAl6", "space_group": "Immm", "property": "optical response and colour of a metal", "method": {"name": "r²SCAN", "program": "dft", "known_error": "In our tests on 21 metals, its reflectance near 633 nm missed the measured one by 4 percentage points in the median, but by 19 to 28 in copper, TiN and AuAl₂, and in an earlier test by 38 in VN."}, "notes": ["The spectrum is that of independent particles, without local fields or spin–orbit coupling. The free electrons' damping isn't calculated, but taken as 0.1 eV. The transitions between bands are smeared by 0.1 eV, and their lifetimes, which would smooth peaks and dips, are left out.", "A reflectance is a flat surface's at normal incidence, and the colour is that of its mirror reflection in daylight. They and ε are means over polarisations. The film is free-standing and has that mean ε, and the sunlight is AM1.5G. The sphere is far smaller than the wavelength, and a value for a range is a mean over photon energy. The dip is the lowest clear local minimum from 390 to 750 nm, and its place is only rough.", "The lowest plasmon is taken as the first energy at which ε₁ rises through zero with an ε₂ under 2, or under 5 if that zero is sharp. The strongest peak of energy loss can lie far higher. Over 8 eV ε₁ often grazes zero, so the plasmon can be many eV wide, and another zero could have counted. Its energy hasn't been tested against measurement."], "values": {"unscreened_plasma_energy_of_free_electrons_eV": 7.37, "least_unscreened_plasma_energy_over_polarisations_eV": 7.2, "polarisation_of_plasmon_and_onset": "none, as they are those of the mean ε", "lowest_plasmon_eV": 19.06, "interband_onset_eV": null, "reflectance_percent": {"450 nm": 30, "550 nm": 34, "633 nm": 86, "650 nm": 89}, "permittivity_at_633_nm": {"ε1": -7.1, "ε2": 1.7}, "dip_in_reflectance": {"wavelength_nm": 510, "reflectance_percent": 24}, "interband_ε2": {"0.5 eV": 27, "0.75 eV": 7.3, "1 eV": 3.6, "1.25 eV": 2.0, "1.5 eV": 1.2, "2 eV": 1.1, "3 eV": 8.9, "5 eV": 5.4}, "plasmonic_quality_−ε1/ε2_at_633_nm": 4.2, "colour_CIELAB": {"L*": 73, "a*": 35, "b*": 21, "C*": 40}, "sunlight_absorbed_by_an_opaque_piece_percent": 26, "daylight_through_a_10_nm_film_percent": 71, "width_of_hyperbolic_range_eV": 0.0, "absorption_of_a_small_sphere_in_water_um2_per_um3": {"400 to 700 nm": 33, "700 to 1350 nm": 1.2}, "mean_interband_ε2_from_800_to_2500_nm": 5.8}, "structure": {"cell": {"a": 4.312, "b": 6.125, "c": 12.935}, "sites": [["Pd", "2a", 0, 0, 0], ["Pd", "4i", 0, 0, 0.3313], ["Pd", "4j", 0.5, 0, 0.1652], ["Pt", "2d", 0.5, 0, 0.5], ["Al", "4h", 0, 0.2486, 0.5], ["Al", "8l", 0, 0.2506, 0.1666]], "relaxed_in": "r²SCAN", "starting_structure": "a calculated one from the Alexandria database"}, "ground_state": {"method": "r²SCAN", "program": "dft", "energy_above_hull_meV_per_atom": 46, "magnetic_order": "none"}, "notes_on_the_results": {"notes": ["The free electrons' plasma energy is 7.37 eV (7.3 along a, 7.6 along b and 7.2 along c). The mean ε₁ first rises through zero at 2.33 eV, but with an ε₂ of 3.5 that is too damped to count as a plasmon. With such a loss a zero counts only if its width is under a fifth of its energy, and this one's width is 0.56 eV. The lowest zero that is sharp, or has little loss, is the plasmon at 19.06 eV.", "Up to 8 eV, the mean ε₂ of the transitions between bands has local peaks of 9.7 at 3.4 eV and 6.4 at 5.8 eV. It is already over 1 at 0.3 eV, the lowest energy that is looked at, so no onset is given. But it falls under 1 higher up. Counting only energies below 5 eV, it stays there longest from 1.61 eV, and that stretch ends at 1.98 eV. A clear window, in which it stays under 1 just above the plasmon, is looked for only where the plasmon lies under 5 eV.", "Between 0.5 and 5 eV, a small sphere of it in water absorbs with its most prominent peak at 2.11 eV, where its cross-section for each volume is 108 μm² per μm³ and ε is −3.7 + 2.1i. The sphere's plasmon needs ε₁ near −3.5 and a small ε₂."]}, "run_times": {"this_property": ["r²SCAN single point with independent-particle optics (12 atoms, 360 k-points, 180-point k-mesh for the optics, 148 bands, k·p interpolation between the k-points): 3.0 min on 4 vCPUs (AMD EPYC)."]}}